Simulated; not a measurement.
{"formula": "Ba3Si3ON5Cl", "space_group": "Cc", "property": "electric field gradients and quadrupole couplings", "method": {"name": "r²SCAN", "program": "dft", "known_error": "In our tests on 74 crystals, 83 quadrupole couplings of various elements lay typically 10% from the measured ones, and within 25% four times in five, though small ones can be far off."}, "notes": ["The gradients are for atoms at rest. Vzz is the tensor's principal value of largest size. A coupling is the size of eQVzz/h, for the isotope's tabulated quadrupole moment Q (Stone, IAEA, INDC(NDS)-0833, 2021). A site's number counts its element's sites in the structure's order.", "The remaining notes are on the crystal's structure and ground state.", "The gap in r²SCAN is typically 20 to 30% too narrow, by our tests."], "caution": "Some of these results are doubtful; see the notes after them.", "values": {"sites": {"Ba1": {"Vzz_1e21_V_per_m2": 15.3, "asymmetry": 0.38, "isotope": "137Ba", "quadrupole_coupling_size_MHz": 87.5, "highest_NQR_line_MHz": 44.8}, "Ba2": {"Vzz_1e21_V_per_m2": 18.6, "asymmetry": 0.18, "isotope": "137Ba", "quadrupole_coupling_size_MHz": 106, "highest_NQR_line_MHz": 53.4}, "Ba3": {"Vzz_1e21_V_per_m2": 17.7, "asymmetry": 0.39, "isotope": "137Ba", "quadrupole_coupling_size_MHz": 101, "highest_NQR_line_MHz": 51.9}, "Si1": {"Vzz_1e21_V_per_m2": 5.13, "asymmetry": 0.32}, "Si2": {"Vzz_1e21_V_per_m2": -0.6, "asymmetry": 0.96}, "Si3": {"Vzz_1e21_V_per_m2": 5.11, "asymmetry": 0.36}, "O": {"Vzz_1e21_V_per_m2": 8.15, "asymmetry": 0.05, "isotope": "17O", "quadrupole_coupling_size_MHz": 5.05, "highest_NQR_line_MHz": 1.51}, "N1": {"Vzz_1e21_V_per_m2": 2.37, "asymmetry": 0.43, "isotope": "14N", "quadrupole_coupling_size_MHz": 1.17, "highest_NQR_line_MHz": 1.0}, "N2": {"Vzz_1e21_V_per_m2": 1.75, "asymmetry": 0.69, "isotope": "14N", "quadrupole_coupling_size_MHz": 0.866, "highest_NQR_line_MHz": 0.798}, "N3": {"Vzz_1e21_V_per_m2": 2.01, "asymmetry": 0.42, "isotope": "14N", "quadrupole_coupling_size_MHz": 0.993, "highest_NQR_line_MHz": 0.848}, "N4": {"Vzz_1e21_V_per_m2": 1.69, "asymmetry": 0.49, "isotope": "14N", "quadrupole_coupling_size_MHz": 0.834, "highest_NQR_line_MHz": 0.728}, "N5": {"Vzz_1e21_V_per_m2": 1.65, "asymmetry": 0.64, "isotope": "14N", "quadrupole_coupling_size_MHz": 0.817, "highest_NQR_line_MHz": 0.743}, "Cl": {"Vzz_1e21_V_per_m2": -6.53, "asymmetry": 0.45, "Vzz_axis": "along c", "isotope": "35Cl", "quadrupole_coupling_size_MHz": 12.9, "highest_NQR_line_MHz": 6.65}}}, "structure": {"cell": {"a": 9.458, "b": 16.748, "c": 5.482, "beta": 91.95}, "sites": [["Ba", "4a", 0, 0.0762, 0], ["Ba", "4a", 0.0546, 0.4011, 0.4822], ["Ba", "4a", 0.3195, 0.1884, 0.4921], ["Si", "4a", 0.1515, 0.2661, -0.0006], ["Si", "4a", 0.2581, 0.4385, 0.9899], ["Si", "4a", 0.4637, 0.2976, 0.9837], ["O", "4a", 0.0691, 0.2238, 0.7417], ["N", "4a", 0.0645, 0.2256, 0.2394], ["N", "4a", 0.1244, 0.3667, 0.9763], ["N", "4a", 0.2407, 0.4983, 0.2425], ["N", "4a", 0.3227, 0.2342, 0.9975], ["N", "4a", 0.4266, 0.3968, 0.9982], ["Cl", "4a", 0.2787, 0.0333, 0.7395]], "relaxed_in": "r²SCAN", "starting_structure": "a calculated one from the Alexandria database"}, "ground_state": {"method": "r²SCAN", "program": "dft", "energy_above_hull_meV_per_atom": 35, "magnetic_order": "none"}, "notes_on_the_results": {"notes": ["By Löwdin's projections, Cl's p orbital along the axis of Vzz holds 1.86 electrons, and the two across it 1.79 each on average. These counts move charge from anions to cations, so they compare only between sites with like neighbours, and to about 0.03 electron. In our tests an imbalance of under 0.2 electron followed the gradient poorly.", "Where the asymmetry is near 1, Vzz's sign and axis say little."]}, "run_times": {"this_property": ["r²SCAN single point with electric field gradients (26 atoms, 96 k-points): 21 s on 16 vCPUs (Intel Xeon).", "r²SCAN single point (26 atoms, 96 k-points): 30 s on 16 vCPUs (Intel Xeon).", "Together these used 14 vCPU-minutes."]}}